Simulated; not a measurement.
{"formula": "C15H14N2O3", "space_group": "Cc", "property": "electric field gradients and quadrupole couplings", "method": {"name": "r²SCAN+rVV10", "program": "dft", "known_error": "In our tests on 74 crystals, 83 quadrupole couplings of various elements lay typically 10% from the measured ones, and within 25% four times in five, though small ones can be far off."}, "notes": ["The gradients are for atoms at rest. Vzz is the tensor's principal value of largest size. A coupling is the size of eQVzz/h, for the isotope's tabulated quadrupole moment Q (Stone, IAEA, INDC(NDS)-0833, 2021). A site's number counts its element's sites in the structure's order.", "Our tests had no ²H, and no ¹⁴N in a molecule. Where water or a CH₃, NH₃ or NH₄ group turns, a measured coupling is an average, and can be far smaller."], "caution": "The crystal's structure or ground state is in some doubt; see the notes after the results.", "structure": {"cell": {"a": 10.246, "b": 14.425, "c": 8.38, "beta": 94.96}, "sites": [["C", "4a", 0, 0.0332, 0], ["C", "4a", 0.0043, 0.2163, 0.1161], ["C", "4a", 0.0127, 0.3106, 0.1629], ["C", "4a", 0.1469, 0.3112, 0.5652], ["C", "4a", 0.1496, 0.1429, 0.6508], ["C", "4a", 0.1713, 0.405, 0.6], ["C", "4a", 0.1781, 0.2431, 0.6827], ["C", "4a", 0.2254, 0.4317, 0.75], ["C", "4a", 0.2335, 0.2717, 0.8322], ["C", "4a", 0.2569, 0.3646, 0.8673], ["C", "4a", 0.3727, 0.0725, 0.2898], ["C", "4a", 0.4037, 0.2377, 0.3564], ["C", "4a", 0.4159, 0.1439, 0.4021], ["C", "4a", 0.4506, 0.3078, 0.4653], ["C", "4a", 0.4707, 0.1206, 0.5555], ["H", "4a", 0.0393, 0.1644, 0.2025], ["H", "4a", 0.044, 0.1312, 0.6427], ["H", "4a", 0.1037, 0.0489, 0.0296], ["H", "4a", 0.1483, 0.4557, 0.5065], ["H", "4a", 0.1848, 0.1205, 0.5381], ["H", "4a", 0.1948, 0.1, 0.7477], ["H", "4a", 0.2434, 0.5046, 0.7756], ["H", "4a", 0.2585, 0.2189, 0.9216], ["H", "4a", 0.2987, 0.3839, 0.9858], ["H", "4a", 0.3268, 0.2031, 0.1566], ["H", "4a", 0.3883, 0.0003, 0.3311], ["H", "4a", 0.4519, 0.478, 0.61], ["H", "4a", 0.4788, 0.0486, 0.591], ["H", "4a", 0.4898, 0.4714, 0.9258], ["O", "4a", 0.3212, 0.0883, 0.1532], ["O", "4a", 0.3513, 0.2624, 0.2125], ["O", "4a", 0.4371, 0.3946, 0.4067], ["N", "4a", 0.0604, 0.3416, 0.315], ["N", "4a", 0.0958, 0.2788, 0.4142]], "relaxed_in": "r²SCAN+rVV10", "starting_structure": "a measured one from the Crystallography Open Database"}, "values": {"sites": {"C1": {"Vzz_1e21_V_per_m2": 4.57, "asymmetry": 0.06}, "C2": {"Vzz_1e21_V_per_m2": 2.36, "asymmetry": 0.26}, "C3": {"Vzz_1e21_V_per_m2": -2.07, "asymmetry": 0.53}, "C4": {"Vzz_1e21_V_per_m2": -2.27, "asymmetry": 0.53}, "C5": {"Vzz_1e21_V_per_m2": 0.84, "asymmetry": 0.07}, "C6": {"Vzz_1e21_V_per_m2": 3.04, "asymmetry": 0.14}, "C7": {"Vzz_1e21_V_per_m2": 3.22, "asymmetry": 0.28}, "C8": {"Vzz_1e21_V_per_m2": 2.94, "asymmetry": 0.06}, "C9": {"Vzz_1e21_V_per_m2": 2.63, "asymmetry": 0.26}, "C10": {"Vzz_1e21_V_per_m2": 3.22, "asymmetry": 0.09}, "C11": {"Vzz_1e21_V_per_m2": 5.02, "asymmetry": 0.33}, "C12": {"Vzz_1e21_V_per_m2": -3.3, "asymmetry": 0.35}, "C13": {"Vzz_1e21_V_per_m2": 1.35, "asymmetry": 0.5}, "C14": {"Vzz_1e21_V_per_m2": -2.86, "asymmetry": 0.4}, "C15": {"Vzz_1e21_V_per_m2": 3.18, "asymmetry": 0.14}, "H1": {"Vzz_1e21_V_per_m2": 2.91, "asymmetry": 0.05, "isotope": "2H", "quadrupole_coupling_size_MHz": 0.201, "highest_NQR_line_MHz": 0.153}, "H2": {"Vzz_1e21_V_per_m2": 2.77, "asymmetry": 0.04, "isotope": "2H", "quadrupole_coupling_size_MHz": 0.192, "highest_NQR_line_MHz": 0.146}, "H3": {"Vzz_1e21_V_per_m2": 2.61, "asymmetry": 0.09, "isotope": "2H", "quadrupole_coupling_size_MHz": 0.181, "highest_NQR_line_MHz": 0.139}, "H4": {"Vzz_1e21_V_per_m2": 2.88, "asymmetry": 0.03, "isotope": "2H", "quadrupole_coupling_size_MHz": 0.199, "highest_NQR_line_MHz": 0.151}, "H5": {"Vzz_1e21_V_per_m2": 2.86, "asymmetry": 0.03, "isotope": "2H", "quadrupole_coupling_size_MHz": 0.198, "highest_NQR_line_MHz": 0.15}, "H6": {"Vzz_1e21_V_per_m2": 2.83, "asymmetry": 0.04, "isotope": "2H", "quadrupole_coupling_size_MHz": 0.195, "highest_NQR_line_MHz": 0.148}, "H7": {"Vzz_1e21_V_per_m2": 2.8, "asymmetry": 0.07, "isotope": "2H", "quadrupole_coupling_size_MHz": 0.194, "highest_NQR_line_MHz": 0.148}, "H8": {"Vzz_1e21_V_per_m2": 2.93, "asymmetry": 0.08, "isotope": "2H", "quadrupole_coupling_size_MHz": 0.203, "highest_NQR_line_MHz": 0.156}, "H9": {"Vzz_1e21_V_per_m2": 2.87, "asymmetry": 0.05, "isotope": "2H", "quadrupole_coupling_size_MHz": 0.198, "highest_NQR_line_MHz": 0.151}, "H10": {"Vzz_1e21_V_per_m2": 2.75, "asymmetry": 0.19, "isotope": "2H", "quadrupole_coupling_size_MHz": 0.19, "highest_NQR_line_MHz": 0.152}, "H11": {"Vzz_1e21_V_per_m2": 2.44, "asymmetry": 0.05, "isotope": "2H", "quadrupole_coupling_size_MHz": 0.168, "highest_NQR_line_MHz": 0.128}, "H12": {"Vzz_1e21_V_per_m2": 2.66, "asymmetry": 0.07, "isotope": "2H", "quadrupole_coupling_size_MHz": 0.184, "highest_NQR_line_MHz": 0.141}, "H13": {"Vzz_1e21_V_per_m2": 2.87, "asymmetry": 0.06, "isotope": "2H", "quadrupole_coupling_size_MHz": 0.198, "highest_NQR_line_MHz": 0.151}, "H14": {"Vzz_1e21_V_per_m2": 2.78, "asymmetry": 0.09, "isotope": "2H", "quadrupole_coupling_size_MHz": 0.192, "highest_NQR_line_MHz": 0.148}, "O1": {"Vzz_1e21_V_per_m2": -15.8, "asymmetry": 0.09, "isotope": "17O", "quadrupole_coupling_size_MHz": 9.76, "highest_NQR_line_MHz": 2.92}, "O2": {"Vzz_1e21_V_per_m2": 13.2, "asymmetry": 0.41, "isotope": "17O", "quadrupole_coupling_size_MHz": 8.16, "highest_NQR_line_MHz": 2.37}, "O3": {"Vzz_1e21_V_per_m2": 17.4, "asymmetry": 0.69, "isotope": "17O", "quadrupole_coupling_size_MHz": 10.8, "highest_NQR_line_MHz": 3.0}, "N1": {"Vzz_1e21_V_per_m2": -10.5, "asymmetry": 0.29, "Vzz_axis": "at 59° to its shortest bond (to N)", "isotope": "14N", "quadrupole_coupling_size_MHz": 5.17, "highest_NQR_line_MHz": 4.26}, "N2": {"Vzz_1e21_V_per_m2": -10.5, "asymmetry": 0.27, "Vzz_axis": "at 60° to its shortest bond (to N)", "isotope": "14N", "quadrupole_coupling_size_MHz": 5.21, "highest_NQR_line_MHz": 4.26}}}, "ground_state": {"method": "r²SCAN+rVV10", "program": "dft", "energy_above_hull_meV_per_atom": 261, "magnetic_order": "none"}, "notes_on_the_results": {"notes": ["By Löwdin's projections, N1's p orbital along the axis of Vzz holds 1.55 electrons, and the two across it 1.07 each on average; N2's p orbital along the axis of Vzz holds 1.56 electrons, and the two across it 1.07 each on average. These counts move charge from anions to cations, so they compare only between sites with like neighbours, and to about 0.03 electron. In our tests such counts followed large changes of a gradient, but not always those of about 10%.", "The remaining notes are on the crystal's structure and ground state.", "Its volume ends 8% smaller than in the measured structure from which it began. The calculation leaves out thermal and zero-point expansion.", "In our tests on crystals of molecules, so narrow a gap in r²SCAN+rVV10 was typically 25 to 40% narrower than HSE06's, which may itself be too narrow."]}, "run_times": {"this_property": ["r²SCAN+rVV10 single point with electric field gradients (68 atoms, 75 k-points): 42 s on 16 vCPUs (Intel Xeon).", "r²SCAN+rVV10 single point (68 atoms, 75 k-points): 64 s on 16 vCPUs (Intel Xeon).", "Together these used 28 vCPU-minutes."]}}